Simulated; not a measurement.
{"formula": "SnH5C2PO3", "space_group": "Cc", "property": "Raman spectrum", "method": {"name": "harmonic modes at Γ, from force constants by displacements in r²SCAN+rVV10, and Born charges and Raman tensors by perturbation theory in r²SCAN, with Placzek's formula for a powder's areas at 532 nm and 300 K, off resonance", "program": "The DFT code, with our own scripts for the modes, their symmetries and their areas", "known_error": "In our tests on 40 insulators, half of 110 measured Raman lines were met within 1.4%, and nine in ten within 7%; the line of largest area was the one that is measured strongest in 8 of 10 crystals (whose spectra we took from memory), and no efficiency was set against a measured one."}, "notes": ["Strongest means of largest area. Widths aren't calculated, and a narrow line may stand taller.", "Only a few kinds of bond are examined in naming a mode's motion, so it may also stretch others.", "Polar modes are given at their transverse frequencies, with only the Raman area that is scattered within about 15 cm⁻¹ of those. Their longitudinal and oblique waves scatter at other frequencies, and are left out of the lines, the total and the shares.", "Stability away from Γ wasn't calculated.", "The values leave out spin–orbit coupling.", "The remaining notes are on the crystal's structure and ground state.", "The gap in r²SCAN+rVV10 is typically 20 to 30% too narrow, by our tests."], "values": {"lines_allowed_by_symmetry": 69, "strongest_line_cm-1": 3009, "strongest_line_percent_of_area": 20, "strongest_line_efficiency_1e-9_per_cm_per_sr": 140, "total_efficiency_1e-9_per_cm_per_sr": 710, "lines": [{"frequency_cm-1": 60, "symmetry": "A″", "area_percent_of_strongest": "<1", "kinetic_energy_and_motion": "Sn 51%, O 20%"}, {"frequency_cm-1": 70, "symmetry": "A′", "area_percent_of_strongest": 11, "kinetic_energy_and_motion": "Sn 42%, C 32%"}, {"frequency_cm-1": 85, "symmetry": "A″", "area_percent_of_strongest": "<1", "kinetic_energy_and_motion": "H 28%, Sn 28%, C 27%"}, {"frequency_cm-1": 90, "symmetry": "A′", "area_percent_of_strongest": 20, "kinetic_energy_and_motion": "C 31%, Sn 27%, H 25%"}, {"frequency_cm-1": 93, "symmetry": "A″", "area_percent_of_strongest": 6, "kinetic_energy_and_motion": "Sn 60%"}, {"frequency_cm-1": 107, "symmetry": "A′", "area_percent_of_strongest": 11, "kinetic_energy_and_motion": "C 42%, O 25%, H 18%"}, {"frequency_cm-1": 122, "symmetry": "A″", "area_percent_of_strongest": 8, "kinetic_energy_and_motion": "C 51%, O 25%, H 18%; turns C₂H₅PO₃ groups"}, {"frequency_cm-1": 122, "symmetry": "A′", "area_percent_of_strongest": 18, "kinetic_energy_and_motion": "C 34%, Sn 30%, H 22%"}, {"frequency_cm-1": 126, "symmetry": "A″", "area_percent_of_strongest": 3, "kinetic_energy_and_motion": "C 52%, O 21%, H 17%; turns C₂H₅PO₃ groups"}, {"frequency_cm-1": 154, "symmetry": "A″", "area_percent_of_strongest": "<1", "kinetic_energy_and_motion": "O 50%, Sn 20%, C 17%"}, {"frequency_cm-1": 155, "symmetry": "A′", "area_percent_of_strongest": 2, "kinetic_energy_and_motion": "O 47%, H 18%, C 17%"}, {"frequency_cm-1": 164, "symmetry": "A″", "area_percent_of_strongest": "<1", "kinetic_energy_and_motion": "O 52%, Sn 17%"}, {"frequency_cm-1": 173, "symmetry": "A′", "area_percent_of_strongest": 3, "kinetic_energy_and_motion": "O 61%"}, {"frequency_cm-1": 195, "symmetry": "A′", "area_percent_of_strongest": 8, "kinetic_energy_and_motion": "O 35%, H 19%, C 18%"}, {"frequency_cm-1": 213, "symmetry": "A″", "area_percent_of_strongest": 3, "kinetic_energy_and_motion": "O 31%, Sn 27%, C 18%"}, {"frequency_cm-1": 231, "symmetry": "A′", "area_percent_of_strongest": 9, "kinetic_energy_and_motion": "H 43%, O 24%; bends C₂H₅PO₃ groups"}, {"frequency_cm-1": 247, "symmetry": "A″", "area_percent_of_strongest": "<1", "kinetic_energy_and_motion": "O 59%, H 21%"}, {"frequency_cm-1": 254, "symmetry": "A′", "area_percent_of_strongest": 39, "kinetic_energy_and_motion": "O 34%, Sn 27%, H 17%"}, {"frequency_cm-1": 255, "symmetry": "A″", "area_percent_of_strongest": 10, "kinetic_energy_and_motion": "H 42%, C 27%, O 21%; bends C₂H₅PO₃ groups"}, {"frequency_cm-1": 285, "symmetry": "A′", "area_percent_of_strongest": 9, "kinetic_energy_and_motion": "C 38%, O 31%, H 24%; bends C₂H₅PO₃ groups"}, {"frequency_cm-1": 286, "symmetry": "A″", "area_percent_of_strongest": "<1", "kinetic_energy_and_motion": "H 41%, C 30%, O 21%; bends C₂H₅PO₃ groups"}, {"frequency_cm-1": 348, "symmetry": "A′", "area_percent_of_strongest": 17, "kinetic_energy_and_motion": "O 67%, H 16%; bends C₂H₅PO₃ groups"}, {"frequency_cm-1": 360, "symmetry": "A″", "area_percent_of_strongest": "<1", "kinetic_energy_and_motion": "O 61%, H 17%; bends C₂H₅PO₃ groups"}, {"frequency_cm-1": 411, "symmetry": "A′", "area_percent_of_strongest": 4, "kinetic_energy_and_motion": "O 86%; bends C₂H₅PO₃ groups"}, {"frequency_cm-1": 427, "symmetry": "A″", "area_percent_of_strongest": "<1", "kinetic_energy_and_motion": "O 74%; bends C₂H₅PO₃ groups"}, {"frequency_cm-1": 476, "symmetry": "A′", "area_percent_of_strongest": 4, "kinetic_energy_and_motion": "O 68%, P 19%; bends C₂H₅PO₃ groups"}, {"frequency_cm-1": 493, "symmetry": "A″", "area_percent_of_strongest": 2, "kinetic_energy_and_motion": "O 73%; bends C₂H₅PO₃ groups"}, {"frequency_cm-1": 494, "symmetry": "A′", "area_percent_of_strongest": 2, "kinetic_energy_and_motion": "O 65%; bends C₂H₅PO₃ groups"}, {"frequency_cm-1": 497, "symmetry": "A″", "area_percent_of_strongest": "<1", "kinetic_energy_and_motion": "O 65%, P 17%; bends C₂H₅PO₃ groups"}, {"frequency_cm-1": 558, "symmetry": "A″", "area_percent_of_strongest": "<1", "kinetic_energy_and_motion": "O 61%, P 24%; bends C₂H₅PO₃ groups"}, {"frequency_cm-1": 563, "symmetry": "A′", "area_percent_of_strongest": 4, "kinetic_energy_and_motion": "O 56%, P 25%; bends C₂H₅PO₃ groups"}, {"frequency_cm-1": 729, "symmetry": "A″", "area_percent_of_strongest": 2, "kinetic_energy_and_motion": "C 34%, P 29%, H 21%; stretches C–P"}, {"frequency_cm-1": 736, "symmetry": "A′", "area_percent_of_strongest": 15, "kinetic_energy_and_motion": "C 36%, P 32%, H 16%; stretches C–P"}, {"frequency_cm-1": 753, "symmetry": "A″", "area_percent_of_strongest": "<1", "kinetic_energy_and_motion": "H 71%, C 21%; bends C₂H₅PO₃ groups"}, {"frequency_cm-1": 755, "symmetry": "A′", "area_percent_of_strongest": "<1", "kinetic_energy_and_motion": "H 74%, C 20%; bends C₂H₅PO₃ groups"}, {"frequency_cm-1": 957, "symmetry": "A″", "area_percent_of_strongest": 4, "kinetic_energy_and_motion": "O 64%, P 19%; stretches P–O"}, {"frequency_cm-1": 961, "symmetry": "A′", "area_percent_of_strongest": 4, "kinetic_energy_and_motion": "O 60%, P 27%; stretches P–O"}, {"frequency_cm-1": 984, "symmetry": "A′", "area_percent_of_strongest": 4, "kinetic_energy_and_motion": "H 57%, C 27%; bends C₂H₅PO₃ groups"}, {"frequency_cm-1": 986, "symmetry": "A″", "area_percent_of_strongest": 2, "kinetic_energy_and_motion": "H 55%, C 23%; bends C₂H₅PO₃ groups"}, {"frequency_cm-1": 1000, "symmetry": "A′", "area_percent_of_strongest": 9, "kinetic_energy_and_motion": "O 56%, H 22%, P 16%; stretches P–O"}, {"frequency_cm-1": 1003, "symmetry": "A″", "area_percent_of_strongest": 4, "kinetic_energy_and_motion": "O 58%, P 21%, H 15%; stretches P–O"}, {"frequency_cm-1": 1022, "symmetry": "A′", "area_percent_of_strongest": 2, "kinetic_energy_and_motion": "H 56%, P 16%; bends C₂H₅PO₃ groups"}, {"frequency_cm-1": 1024, "symmetry": "A″", "area_percent_of_strongest": 2, "kinetic_energy_and_motion": "H 64%, C 18%; bends C₂H₅PO₃ groups"}, {"frequency_cm-1": 1044, "symmetry": "A′", "area_percent_of_strongest": 4, "kinetic_energy_and_motion": "O 52%, P 42%; stretches P–O antisymmetrically"}, {"frequency_cm-1": 1057, "symmetry": "A″", "area_percent_of_strongest": 3, "kinetic_energy_and_motion": "C 63%, H 33%"}, {"frequency_cm-1": 1061, "symmetry": "A′", "area_percent_of_strongest": 4, "kinetic_energy_and_motion": "C 61%, H 36%"}, {"frequency_cm-1": 1089, "symmetry": "A″", "area_percent_of_strongest": 1, "kinetic_energy_and_motion": "O 55%, P 41%; stretches P–O antisymmetrically"}, {"frequency_cm-1": 1260, "symmetry": "A″", "area_percent_of_strongest": 2, "kinetic_energy_and_motion": "H 81%, C 18%; bends C₂H₅PO₃ groups"}, {"frequency_cm-1": 1269, "symmetry": "A′", "area_percent_of_strongest": 1, "kinetic_energy_and_motion": "H 81%, C 18%; bends C₂H₅PO₃ groups"}, {"frequency_cm-1": 1283, "symmetry": "A′", "area_percent_of_strongest": "<1", "kinetic_energy_and_motion": "H 61%, C 38%; bends C₂H₅PO₃ groups"}, {"frequency_cm-1": 1288, "symmetry": "A″", "area_percent_of_strongest": "<1", "kinetic_energy_and_motion": "H 62%, C 36%; bends C₂H₅PO₃ groups"}, {"frequency_cm-1": 1394, "symmetry": "A′", "area_percent_of_strongest": "<1", "kinetic_energy_and_motion": "H 82%, C 17%; bends C₂H₅PO₃ groups"}, {"frequency_cm-1": 1396, "symmetry": "A″", "area_percent_of_strongest": "<1", "kinetic_energy_and_motion": "H 83%, C 17%; bends C₂H₅PO₃ groups"}, {"frequency_cm-1": 1434, "symmetry": "A′", "area_percent_of_strongest": 5, "kinetic_energy_and_motion": "H 93%; bends C₂H₅PO₃ groups"}, {"frequency_cm-1": 1435, "symmetry": "A″", "area_percent_of_strongest": "<1", "kinetic_energy_and_motion": "H 93%; bends C₂H₅PO₃ groups"}, {"frequency_cm-1": 1484, "symmetry": "A′", "area_percent_of_strongest": 4, "kinetic_energy_and_motion": "H 96%; bends C₂H₅PO₃ groups"}, {"frequency_cm-1": 1485, "symmetry": "A″", "area_percent_of_strongest": 1, "kinetic_energy_and_motion": "H 97%; bends C₂H₅PO₃ groups"}, {"frequency_cm-1": 1505, "symmetry": "A″", "area_percent_of_strongest": "<1", "kinetic_energy_and_motion": "H 97%; bends C₂H₅PO₃ groups"}, {"frequency_cm-1": 1509, "symmetry": "A′", "area_percent_of_strongest": 2, "kinetic_energy_and_motion": "H 97%; bends C₂H₅PO₃ groups"}, {"frequency_cm-1": 3009, "symmetry": "A′", "area_percent_of_strongest": 100, "kinetic_energy_and_motion": "H 95%; stretches C–H symmetrically"}, {"frequency_cm-1": 3009, "symmetry": "A″", "area_percent_of_strongest": 19, "kinetic_energy_and_motion": "H 95%; stretches C–H symmetrically"}, {"frequency_cm-1": 3018, "symmetry": "A″", "area_percent_of_strongest": 3, "kinetic_energy_and_motion": "H 97%; stretches C–H symmetrically"}, {"frequency_cm-1": 3019, "symmetry": "A′", "area_percent_of_strongest": 28, "kinetic_energy_and_motion": "H 97%; stretches C–H symmetrically"}, {"frequency_cm-1": 3063, "symmetry": "A′", "area_percent_of_strongest": 36, "kinetic_energy_and_motion": "H 91%; stretches C–H antisymmetrically"}, {"frequency_cm-1": 3063, "symmetry": "A″", "area_percent_of_strongest": 6, "kinetic_energy_and_motion": "H 91%; stretches C–H antisymmetrically"}, {"frequency_cm-1": 3089, "symmetry": "A′", "area_percent_of_strongest": 10, "kinetic_energy_and_motion": "H 91%; stretches C–H antisymmetrically"}, {"frequency_cm-1": 3092, "symmetry": "A″", "area_percent_of_strongest": 15, "kinetic_energy_and_motion": "H 91%; stretches C–H antisymmetrically"}, {"frequency_cm-1": 3101, "symmetry": "A″", "area_percent_of_strongest": 1, "kinetic_energy_and_motion": "H 91%; stretches C–H antisymmetrically"}, {"frequency_cm-1": 3101, "symmetry": "A′", "area_percent_of_strongest": 3, "kinetic_energy_and_motion": "H 91%; stretches C–H antisymmetrically"}], "optical_modes_by_where_symmetry_allows_them": {"Raman and infrared": "34A′ + 35A″"}, "mean_electronic_permittivity": 2.96}, "structure": {"cell": {"a": 4.597, "b": 18.291, "c": 6.396, "beta": 99.19}, "sites": [["Sn", "4a", 0, 0.0707, 0], ["H", "4a", 0.0702, 0.2632, 0.188], ["H", "4a", 0.1562, 0.3739, 0.8399], ["H", "4a", 0.2418, 0.2433, 0.9662], ["H", "4a", 0.3222, 0.1696, 0.366], ["H", "4a", 0.411, 0.3044, 0.1615], ["C", "4a", 0.0313, 0.3497, 0.9548], ["C", "4a", 0.1988, 0.2866, 0.0749], ["P", "4a", 0.4401, 0.0774, 0.621], ["O", "4a", 0.2245, 0.4647, 0.2136], ["O", "4a", 0.231, 0.0273, 0.4747], ["O", "4a", 0.3017, 0.1122, 0.7995]], "relaxed_in": "r²SCAN+rVV10", "starting_structure": "a measured one from the Crystallography Open Database"}, "ground_state": {"method": "r²SCAN+rVV10", "program": "dft", "energy_above_hull_meV_per_atom": 17, "magnetic_order": "none"}, "notes_on_the_results": {"notes": ["In the vibration at 3009 cm⁻¹, with the largest move of an atom taken as 0.1 Å, the first-order changes of length include +0.02 to +0.11 Å for C–H (1.09 to 1.10 Å long).", "For the three strongest lines, the sites with at least 15% of the kinetic energy are: H2 (58%) and H4 (25%) in the A′ line at 3009 cm⁻¹; Sn (27%) and O2 (23%) in the A′ line at 254 cm⁻¹; H4 (59%) and H2 (24%) in the A′ line at 3063 cm⁻¹. An element's sites are numbered in the structure's order."]}, "run_times": {"this_property": ["r²SCAN+rVV10 finite-difference Γ-point phonons with their ground state (24 atoms, 40 k-points): 3.5 min on 16 vCPUs (AMD EPYC).", "r²SCAN DFPT permittivity and Born charges with their ground state (24 atoms, 40 k-points, further k-points of its own for the field's response): 10 s on 16 vCPUs (AMD EPYC).", "r²SCAN DFPT Raman tensors and χ⁽²⁾ with their ground state (24 atoms, 15 k-points, 60-point k-mesh for the density and further k-points of its own for the field's response): 52 s on 16 vCPUs (AMD EPYC).", "Together these used 72 vCPU-minutes."]}}